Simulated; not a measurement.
{"formula": "Sc4CuS2", "space_group": "Cmcm", "property": "orbital make-up of the electronic states", "method": {"name": "r²SCAN, with Löwdin's projections of the states", "program": "our DFT code", "known_error": "In our tests on 61 crystals, our DFT code and VASP agreed within 0.05 eV on a centre and 1 point on a share nine times in ten, but another choice of orbitals often changes a share by 10 to 60% of itself, and typically moves a centre by 0.1 eV, or by 0.3 for an early metal's d and 0.7 for a metal's p."}, "notes": ["Our DFT code projects the states on free atoms' orbitals, made orthogonal by Löwdin's method, and our own script averages over energy, so counts and shares are approximate.", "A shell's centre is the mean energy of the middle 80% of its filled states, over all its element's atoms, and its marks are the means around their 10% and 90% points. Its count includes its share of the bonds, so a formally empty shell has one too.", "Energies are from the Fermi level, and states are counted down to −12 eV, or −17 for Sc 3d and S 3p. A shell may have gaps between its marks, so its centre is a mean and needn't be a level. Weight in a distant band can pull a mark far out, and the centre too.", "Densities of states are of both spins, and are converged to about 5%, except beside narrow peaks and in dips. Those at the Fermi level are averaged over about 0.1 eV, so beside a steep edge they take in its tail.", "The rest of the states lies in shells that aren't named, such as most elements' outer s, or in no orbital, as between the atoms. Most metals' empty p shells aren't projected on, so their neighbours' counts and shares take in part of that weight.", "The d shell of Sc is wide enough to take in part of the neighbours' states, so its weight in the filled states and at the Fermi level can be too high."], "values": {"filled_shells": {"Sc 3d": {"electrons_per_atom": 1.9, "centre_eV": -2.14, "lower_mark_eV": -7.0, "upper_mark_eV": -0.3}, "Cu 3d": {"electrons_per_atom": 9.7, "centre_eV": -3.23, "lower_mark_eV": -3.4, "upper_mark_eV": -3.1}, "S 3p": {"electrons_per_atom": 4.7, "centre_eV": -5.39, "lower_mark_eV": -6.5, "upper_mark_eV": -4.2}}, "states_at_the_fermi_level_per_eV_per_atom": 0.43, "mean_states_per_eV_per_atom_in_ranges_from_the_fermi_level": {"−1.5 to 0 eV": 0.65, "−0.3 to 0 eV": 0.54, "0 to 0.3 eV": 0.62, "0 to 1.5 eV": 0.7}, "shares_at_the_fermi_level_percent": {"Sc 3d": 79, "Cu 3d": 3, "S 3p": 2, "the rest": 16}, "states_at_the_fermi_level_per_eV_per_atom_of_its_element": {"Sc 3d": 0.6, "Cu 3d": 0.085, "S 3p": 0.035}}, "structure": {"cell": {"a": 3.607, "b": 11.825, "c": 12.556}, "sites": [["Sc", "4a", 0, 0, 0], ["Sc", "4c", 0, 0.4445, 0.25], ["Sc", "8f", 0, 0.276, 0.6238], ["Cu", "4c", 0, 0.1119, 0.25], ["S", "8f", 0, 0.3627, 0.0612]], "relaxed_in": "r²SCAN", "starting_structure": "a calculated one from the Alexandria database"}, "ground_state": {"method": "r²SCAN", "program": "our DFT code", "energy_above_hull_meV_per_atom": 14, "magnetic_order": "none"}, "notes_on_the_results": {"notes": ["Within 1.5 eV of the Fermi level the density of states, per eV and atom and averaged over about 0.1 eV, is highest (1.19) at −0.90 eV. It stays above half of that from −1.13 to −0.63 eV. Within 1.5 eV of the Fermi level it is lowest (0.16) at the lower end of that range."]}, "run_times": {"this_property": ["Our DFT code, r²SCAN single point with density of states (14 atoms, 300 k-points, 2,166-point k-mesh for the density of states): 63 s on 16 vCPUs (AMD EPYC)."]}}